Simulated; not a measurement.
{"formula": "KLiCrSe3", "space_group": "P2_1/m", "property": "relaxed structure and formation energy", "method": {"name": "r²SCAN", "program": "dft", "known_error": "On magnetic metals in our tests, it missed measured formation enthalpies by 0.08 eV per atom and volumes by 2% on average. Its competing phases and elements may have used any of our builds. Put on one zero, their energies agreed within 0.13 meV per atom in nine of ten, but about one magnetic run in fifty ended in another state."}, "notes": ["A learned potential took the relaxation's first steps, and DFT finished it. No distortion of lower symmetry was looked for, except any that an order of spins or orbitals brings, so the crystal may be unstable against one.", "The hull is built from a list of measured and predicted phases of these elements, in the same method. Most of those were relaxed by a learned potential and then loosely by DFT, which in a few left the potential's cell as it was.", "In our tests the cohesive energies of 22 transition metals missed by 0.4 eV per atom on average, and a compound carries its elements' errors in proportion.", "The states at the Fermi level are averaged over about 0.1 eV.", "A label such as Se1 counts that element's sites, in the structure's order.", "Our list of phases has no other structure of this formula, so none was compared.", "Without a U, r²SCAN can turn an insulating sulfide or selenide with moments into a metal, as r²SCAN did GaV₄S₈ in our tests, though most such metals had no gap in HSE06 either.", "r²SCAN can give a metal moments that are too large, or that the real one lacks, and can choose the wrong order."], "caution": "Some of these results are doubtful; see the notes after them.", "structure": {"cell": {"a": 8.401, "b": 3.765, "c": 9.636, "beta": 113.81}, "sites": [["K", "2e", 0.2395, 0.25, 0.269], ["Li", "2e", 0.0797, 0.25, 0.6054], ["Cr", "2e", 0.6772, 0.25, 0.1527], ["Se", "2e", 0.1311, 0.25, 0.8707], ["Se", "2e", 0.5356, 0.25, 0.8658], ["Se", "2e", 0.7516, 0.25, 0.4343]], "relaxed_in": "r²SCAN", "before_relaxation": {"source": "a calculated one from the Alexandria database", "space_group": "P2_1/m", "cell": {"a": 8.395, "b": 3.776, "c": 9.738, "beta": 113.78}, "sites": [["K", "2e", 0.2466, 0.25, 0.2741], ["Li", "2e", 0.079, 0.25, 0.6057], ["Cr", "2e", 0.6821, 0.25, 0.1557], ["Se", "2e", 0.1294, 0.25, 0.8698], ["Se", "2e", 0.5344, 0.25, 0.8712], ["Se", "2e", 0.7485, 0.25, 0.4303]]}}, "values": {"formation_energy_eV_per_atom": -1.019, "energy_above_hull_meV_per_atom": 107, "cohesive_energy_eV_per_atom": 3.27, "band_gap_eV": 0.0, "states_at_fermi_level_per_eV_per_atom": 0.33, "unenhanced_sommerfeld_coefficient_mJ_per_K2_per_mol_of_atoms": 0.77, "density_g_per_cm3": 3.99, "volume_Å3_per_atom": 23.23, "magnetic_order": "ferromagnetic", "kind_of_order_is_decided_in_this_method": false, "net_moment_μB_per_formula_unit": 2.43, "dimensions_of_bonding": 3, "is_polar": false, "nearest_neighbours_Å": {"Li–Se": 2.41, "Cr–Se": 2.53, "K–Se": 3.28}, "neighbours": {"K": "8 Se at 3.28 to 3.94 Å, 2 K at 3.76 Å and 2 Li at 3.85 Å", "Li": "4 Se (1 at 2.41, 2 at 2.48 and 1 at 2.58 Å), 2 Li at 2.70 Å and 2 Cr at 3.05 Å [LiSe₄ tetrahedron, angles 99 to 116°]", "Cr": "6 Se (2 at 2.53 and 4 at 2.55 Å) and 2 Li at 3.05 Å [CrSe₆ octahedron, angles 84 to 102°]", "Se1": "1 Li at 2.41 Å, 2 Cr at 2.55 Å and 3 K (2 at 3.42 and 1 at 3.57 Å)", "Se2": "3 Cr (1 at 2.53 and 2 at 2.55 Å) and 2 K at 3.28 Å", "Se3": "3 Li (2 at 2.48 and 1 at 2.58 Å), 1 Cr at 2.53 Å and 3 K (2 at 3.40 and 1 at 3.94 Å)"}, "shortest_distances_of_other_pairs_Å": {"Cr–Cr": 3.74}, "lowest_mixture_of_other_formulas": [{"formula": "KCrSe2", "space_group": "R-3m", "share_of_atoms": 0.333, "formation_energy_eV_per_atom": -1.127, "structure_is_by_analogy": true}, {"formula": "LiCrSe2", "space_group": "P-3m1", "share_of_atoms": 0.333, "formation_energy_eV_per_atom": -1.118, "structure_is_by_analogy": true}, {"formula": "K2Se3", "space_group": "Cmc2_1", "share_of_atoms": 0.208, "formation_energy_eV_per_atom": -0.954, "structure_is_from": "the Materials Project"}, {"formula": "Li2Se", "space_group": "Fm-3m", "share_of_atoms": 0.125, "formation_energy_eV_per_atom": -1.429, "structure_is_from": "the Materials Project"}], "energy_above_that_mixture_meV_per_atom": 107}, "notes_on_the_results": {"notes": ["Through its 4 Se, Li shares edges with 2 Li and 2 Cr, and corners with 2 Li (Li–Se–Li 99°) and 1 Cr. Through its 6 Se, Cr shares edges with 2 Li and 4 Cr, and a corner with 1 Li. That count leaves out K.", "The formation energy is relative to bcc K, bcc Li, antiferromagnetic bcc Cr and trigonal Se.", "The magnetic order is undecided, since the lowest states are too close to rank with confidence."]}, "run_times": {"relaxation_and_ground_state": ["The learned potential PET-OMat, first guess at the structure, which DFT may not use (12 atoms): 8 s on 4 vCPUs (Intel Xeon).", "r²SCAN single point, 2 runs (12 atoms): 18 s (120 k-points, light settings) and 21 s (36 k-points, spin-polarised) on 4 vCPUs (Intel Xeon).", "r²SCAN single point, 17 runs (spin-polarised): from 11 s (12 atoms, 120 k-points, light settings) to 77 s (12 atoms, 320 k-points) on 16 vCPUs, summing to 7.0 min.", "r²SCAN relaxation (12 atoms, 140 k-points, spin-polarised, 7 steps): 18 s on 16 vCPUs (AMD EPYC).", "r²SCAN single point with band energies (12 atoms, 320 k-points, bands at 251 k-points, spin-polarised): 63 s on 16 vCPUs (Intel Xeon).", "Together these used 2.3 vCPU-hours."]}}